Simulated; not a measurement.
{"formula": "CeVO4", "space_group": "I4_1/amd", "property": "relaxed structure and ground state", "method": {"name": "PBE+D3", "program": "dft", "in_general": "The crystal is relaxed with density functional theory in a plane-wave PAW code, using PBE+D3, with spin. That is PBE, a GGA functional, with the D3(BJ) correction for dispersion forces. DFT starts from a learned potential's guess (PET-MAD or PET-OMat) where that lies near the starting structure, and from the starting structure too where the guess goes far. A few collinear magnetic orders are tried wherever a moment survives, and the relaxation keeps the starting symmetry unless such an order lowers it. All this is at 0 K, for perfectly ordered crystals, without zero-point energy, spin–orbit coupling or a Hubbard U.", "caveats": ["The ground state's runs didn't search the filling of the open d or f shell, so a state of lower energy, perhaps with a gap, may have been missed."]}, "notes": ["Ce's 4f electrons are in the valence. Functionals often place such levels poorly, and we haven't tested PBE+D3 on them."], "values": {"volume_Å3_per_atom": 14.35, "density_g_per_cm3": 4.92, "formation_energy_eV_per_atom": -2.965, "band_gap_eV": 0.0, "magnetic_order": "ferromagnetic", "net_spin_moment_μB_per_formula_unit": 1.0, "largest_atomic_spin_moment_μB": 0.71}, "structure": {"origin_choice": 2, "cell": {"a": 7.308, "c": 6.449}, "sites": [["Ce", "4a", 0, 0.75, 0.125], ["V", "4b", 0, 0.25, 0.375], ["O", "16h", 0, 0.0676, 0.2039]], "relaxed_in": "PBE+D3", "starting_structure": "a measured one from the Crystallography Open Database", "before_relaxation": {"space_group": "I4_1/amd", "origin_choice": 2, "cell": {"a": 7.383, "c": 6.485}, "sites": [["Ce", "4a", 0, 0.75, 0.125], ["V", "4b", 0, 0.25, 0.375], ["O", "16h", 0, 0.0717, 0.2066]]}}, "measured": ["Measured at an unlisted temperature: a = 7.383 Å and c = 6.485 Å (Zeitschrift für Naturforschung B 45, 598, 1990; COD 7223689). The relaxed volume is 2.6% smaller. In the measured cell, the relaxed fractional coordinates put every atom within 0.04 Å of its measured place."], "notes_on_the_results": {"notes": ["Relaxed CeVO₄: space group I4_1/amd, 12 atoms in the primitive cell, 14.35 Å³ per atom, 4.92 g/cm³", "Neighbours: Ce has 8 O (4 at 2.38 and 4 at 2.51 Å) [distorted CeO₈ triangular dodecahedron]. V has 4 O at 1.73 Å [VO₄ tetrahedron, angles 101 to 114°]. O has 1 V at 1.73 Å and 2 Ce at 2.38 and 2.51 Å. The shortest Ce–V distance is 3.22 Å, Ce–Ce 3.99 Å and V–V 3.99 Å.", "Formation energy: −2.965 eV per atom, from fcc Ce (space group Fm-3m), bcc V (space group Im-3m) and O₂ molecules.", "Magnetism: ferromagnetic, with a net moment of 1.00 μB per formula unit (μ₀M = 0.135 T). The moments within atomic spheres, whose radii are about 0.4 of each atom's shortest bond and so grow with it, are Ce 0.71, V 0.18 μB.", "This is the lowest state found from 17 collinear starts. On the structure relaxed from parallel spins, rougher runs with fewer k-points give the states these energies in meV per Ce, by the share of Ce–Ce pairs that are opposed: parallel, 0; 1/4 at 3.99 Å and half at 6.09 Å (no moment on V), +26; half at 3.99 Å and half at 6.09 Å (0.1 μB on V), +32; half at 3.99 Å and all at 6.09 Å (0.1 μB on V), +38. With each relaxed and with the full k-points, the best other state lies 24 meV per Ce higher. The list leaves out further states, from +41 up.", "The V ions lie on a symmetry axis with their d level partly filled. Uniform strains that split it led to no clearly lower state, but no run started from a Jahn–Teller distortion that alternates from ion to ion. So PBE+D3 could have missed a gap that needs such a distortion, or an order of the orbitals or charges.", "Band gap (PBE+D3): none, so it is a metal. The density of states at the Fermi level, averaged over about 0.1 eV, is 0.92 per eV per atom. Its spin polarisation is 100%, in favour of the majority spin. It is a half-metal: the minority spin has a gap of 3.24 eV, with the Fermi level 3.12 eV above the gap's lower edge."]}, "run_times": {"this_calculation": ["PBE+D3 single point, 19 runs: from 2 s (12 atoms, 5×5×5 k-mesh, light settings) to 97 s (12 atoms, 4×4×4 k-mesh, spin-polarised, light settings) on 4 vCPUs (AMD EPYC), summing to 11 min.", "PBE+D3 single point, 5 runs (24 atoms, spin-polarised): from 29 s (64 k-points, light settings) to 1.9 min (256 k-points) on 16 vCPUs (AMD EPYC), summing to 3.9 min.", "PBE+D3 relaxation, 5 runs (spin-polarised): from 21 s (12 atoms, 6×6×6 k-mesh, 7 steps) to 2.8 min (24 atoms, 108 k-points, 5 steps) on 16 vCPUs, summing to 7.2 min.", "PBE+D3 single point with band energies (12 atoms, 8×8×8 k-mesh, bands at 146 k-points, spin-polarised): 14 s on 16 vCPUs (AMD EPYC).", "PBE+D3 single point with band energies (12 atoms, 8×8×8 k-mesh, bands at 22 k-points, spin-polarised): 36 s on 4 vCPUs (AMD EPYC).", "s-dftd3, D3 dispersion energies at several volumes (12 atoms): 1 s on 4 vCPUs (AMD EPYC).", "Together these used 3.8 vCPU-hours."]}}